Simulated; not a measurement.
{"formula": "NaLiTiN2", "space_group": "C2/m", "property": "relaxed structure and formation energy", "method": {"name": "r²SCAN", "program": "dft", "known_error": "On compounds other than oxides and halides in our tests, it missed measured formation enthalpies by 0.06 eV per atom and volumes by 1.6% on average. Its competing phases and elements may have used any of our builds. Put on one zero, their energies agreed within 0.13 meV per atom in nine of ten, but about one magnetic run in fifty ended in another state."}, "notes": ["A learned potential took the relaxation's first steps, and DFT finished it. No distortion of lower symmetry was looked for, except any that an order of spins or orbitals brings, so the crystal may be unstable against one.", "The hull is built from a list of measured and predicted phases of these elements, in the same method. Most of those were relaxed by a learned potential and then loosely by DFT, which in a few left the potential's cell as it was.", "In our tests the cohesive energies of 22 transition metals missed by 0.4 eV per atom on average, and a compound carries its elements' errors in proportion.", "A label such as N1 counts that element's sites, in the structure's order.", "The formation energy is relative to bcc Na, bcc Li, ω-Ti (lower in r²SCAN than its usual form) and N₂ molecules.", "Our list of phases has no other structure of this formula, so none was compared.", "The gap in r²SCAN is typically 20 to 30% too narrow, by our tests."], "structure": {"cell": {"a": 10.823, "b": 3.389, "c": 7.005, "beta": 99.2}, "sites": [["Na", "4i", 0.1653, 0, 0.1406], ["Li", "4i", 0.1913, 0, 0.5487], ["Ti", "4i", 0.4459, 0, 0.3105], ["N", "4i", 0.1172, 0, 0.8013], ["N", "4i", 0.3849, 0, 0.5551]], "relaxed_in": "r²SCAN", "before_relaxation": {"source": "a calculated one from the Alexandria database", "space_group": "C2/m", "cell": {"a": 10.913, "b": 3.423, "c": 7.088, "beta": 99.36}, "sites": [["Na", "4i", 0.1638, 0, 0.1383], ["Li", "4i", 0.1915, 0, 0.5495], ["Ti", "4i", 0.4458, 0, 0.3113], ["N", "4i", 0.1166, 0, 0.8002], ["N", "4i", 0.3852, 0, 0.5542]]}}, "values": {"formation_energy_eV_per_atom": -1.053, "energy_above_hull_meV_per_atom": 34, "cohesive_energy_eV_per_atom": 4.44, "band_gap_eV": 2.28, "gap_is_direct": false, "least_direct_gap_eV": 2.6, "density_g_per_cm3": 2.77, "volume_Å3_per_atom": 12.68, "magnetic_order": "none", "dimensions_of_bonding": 3, "is_polar": false, "nearest_neighbours_Å": {"Ti–N": 1.92, "Li–N": 1.97, "Na–N": 2.35}, "neighbours": {"Na": "6 N (1 at 2.35 and 5 at 2.84 to 3.15 Å), 3 Li (1 at 2.83 and 2 at 2.99 Å) and 1 Ti at 3.08 Å [1 more N at 3.45 Å]", "Li": "4 N (2 at 1.97, 1 at 2.06 and 1 at 2.09 Å) [LiN₄ tetrahedron, angles 97 to 121°]", "Ti": "4 N (1 at 1.92, 1 at 1.93 and 2 at 1.94 Å), 5 Li (2 at 2.55, 2 at 3.36 and 1 at 3.44 Å), 3 Ti (1 at 2.73 and 2 at 3.39 Å) and 3 Na (1 at 3.08 and 2 at 3.29 Å)", "N1": "2 Ti at 1.94 Å, 1 Li at 2.06 Å and 4 Na (1 at 2.35, 2 at 2.88 and 1 at 3.15 Å)", "N2": "2 Ti at 1.92 and 1.93 Å, 3 Li (2 at 1.97 and 1 at 2.09 Å) and 2 Na at 2.84 Å"}, "shortest_distances_of_other_pairs_Å": {"Li–Li": 2.29, "Na–Na": 3.36}, "lowest_mixture_of_other_formulas": [{"formula": "Li2TiN2", "space_group": "Pmma", "share_of_atoms": 0.5, "formation_energy_eV_per_atom": -1.252, "structure_is_from": "our own calculations"}, {"formula": "NaTi2N3", "space_group": "P-3m1", "share_of_atoms": 0.3, "formation_energy_eV_per_atom": -1.5, "structure_is_from": "our own calculations"}, {"formula": "Na", "share_of_atoms": 0.125}, {"formula": "NaN2", "space_group": "P4/mmm", "share_of_atoms": 0.075, "formation_energy_eV_per_atom": -0.142, "structure_is_from": "OQMD"}], "energy_above_that_mixture_meV_per_atom": 34}, "notes_on_the_results": {"notes": ["Through its 6 N, Na shares edges with 5 Na, 3 Li and 3 Ti, and corners with 4 Na (Na–N–Na 140°), 4 Li and 6 Ti. Through its 4 N, Li shares edges with 3 Na, 2 Li and 2 Ti, and corners with 4 Na, 2 Li (Li–N–Li 118°) and 4 Ti. Through its 4 N, Ti shares edges with 3 Na, 2 Li and 1 Ti, and corners with 6 Na, 4 Li and 2 Ti (Ti–N–Ti 121°).", "No moments survive from a start with parallel spins.", "The band gap is indirect, from a point near k = (0.58, 0.46, 0.27) to Γ. The least direct gap lies at a point near k = (1, 0.45, 0). Here k is in the reciprocal axes of the conventional cell."]}, "run_times": {"relaxation_and_ground_state": ["The learned potential PET-MAD, first guess at the structure, which DFT may not use (10 atoms): 9 s on 4 vCPUs (Intel Xeon).", "r²SCAN single point, 2 runs (10 atoms): 12 s (80 k-points, spin-polarised) and 25 s (384 k-points) on 4 vCPUs (Intel Xeon).", "r²SCAN relaxation (10 atoms, 80 k-points, 6 steps): 14 s on 4 vCPUs (Intel Xeon).", "r²SCAN single point with band energies, 3 runs (10 atoms, 96 k-points): from 8 s (bands at 29 k-points) to 21 s (bands at 141 k-points) on 4 vCPUs (Intel Xeon), summing to 37 s.", "Together these used 6.5 vCPU-minutes."]}}